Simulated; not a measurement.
{"formula": "LaPt4Cu", "space_group": "P-6m2", "property": "electric field gradients and quadrupole couplings", "method": {"name": "r²SCAN", "program": "dft", "known_error": "These runs use's own PAW data, which differ from the ground state's."}, "notes": ["The gradients are for atoms at rest. Vzz is the tensor's principal value of largest size. A coupling is the size of eQVzz/h, for the isotope's tabulated quadrupole moment Q (Stone, IAEA, INDC(NDS)-0833, 2021). A site's number counts its element's sites in the structure's order.", "Spin–orbit coupling is left out, which can move the gradients at and beside Pt. In our tests it moved some heavy elements' by next to nothing, and Bi's in Bi₂Se₃ by over half."], "caution": "Some of these results are doubtful; see the notes after them.", "values": {"sites": {"La": {"Vzz_1e21_V_per_m2": 9.88, "asymmetry": 0.0, "isotope": "139La", "quadrupole_coupling_size_MHz": 49.2, "highest_NQR_line_MHz": 10.5}, "Pt1": {"Vzz_1e21_V_per_m2": -18.9, "asymmetry": 0.0, "Vzz_axis": "along c"}, "Pt2": {"Vzz_1e21_V_per_m2": -24.3, "asymmetry": 0.83, "Vzz_axis": "at right angles to c"}, "Cu": {"Vzz_1e21_V_per_m2": -5.69, "asymmetry": 0.0, "isotope": "63Cu", "quadrupole_coupling_size_MHz": 30.3, "highest_NQR_line_MHz": 15.1}}}, "structure": {"cell": {"a": 5.402, "c": 4.3}, "sites": [["La", "1a", 0, 0, 0], ["Pt", "1c", "1/3", "2/3", 0], ["Pt", "3k", 0.5028, 0.4972, 0.5], ["Cu", "1e", "2/3", "1/3", 0]], "relaxed_in": "r²SCAN", "starting_structure": "a guess, made by putting other elements into another crystal's structure, and relaxing or resizing it with learned potentials"}, "ground_state": {"method": "r²SCAN", "program": "dft", "energy_above_hull_meV_per_atom": 14, "magnetic_order": "none"}, "notes_on_the_results": {"notes": ["By Löwdin's projections in the DFT code, Pt1's d orbitals hold 8.98 electrons, and dxy + dx²−y² − (dxz + dyz)/2 − dz² is +0.19, with z along the axis of Vzz; Pt2's d orbitals hold 9.01 electrons, and dxy + dx²−y² − (dxz + dyz)/2 − dz² is +0.14, with z along the axis of Vzz. These counts move charge from anions to cations, so they compare only between sites with like neighbours, and to about 0.03 electron. A positive imbalance makes Vzz more positive, but uneven p orbitals, which aren't counted, often outweigh it.", "The gradient at Pt1 and Pt2 is what is left of large parts that cancel.", "At La and Cu, a coarser mesh of k-points may change the gradient by up to a quarter, or by 0.04 × 10²¹ V/m² where it is small.", "We haven't compared a gradient at Pt1 and Pt2 with measurement, so the known error doesn't cover it.", "Where the asymmetry is near 1, Vzz's sign and axis say little."]}, "run_times": {"this_property": ["r²SCAN single point with electric field gradients (6 atoms, 4,275 k-points): 2.0 min on 4 vCPUs (Intel Xeon).", "r²SCAN single point with electric field gradients on a coarser k-mesh as a check (6 atoms, 2,160 k-points): 56 s on 4 vCPUs (Intel Xeon).", "r²SCAN single point (6 atoms, 972 k-points): 36 s on 4 vCPUs (AMD EPYC).", "Together these used 14 vCPU-minutes."]}}